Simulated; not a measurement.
{"formula": "Ca2MgMoO6", "space_group": "C2/m", "property": "spin–orbit splittings at the band edges", "method": {"name": "r²SCAN with spin–orbit coupling", "program": "dft", "known_error": "In our tests on 11 semiconductors with no atom heavier than tellurium, r²SCAN's split-off energies were typically 5% under the measured ones (in Carrier and Wei, arXiv:cond-mat/0403409), while its gaps are usually too narrow, and its spin splittings have had only one test against measurement (Sakano et al., arXiv:1205.3005)."}, "notes": ["The bands, and so the gap, were made self-consistent with spin–orbit coupling, with no atom moved.", "The crystal has an inversion, which with time reversal keeps every level twofold, so no band's spins are split.", "Coordinates of k are in the reciprocal axes of the conventional cell.", "The remaining notes are on the crystal's structure and ground state.", "The gap in r²SCAN is typically 20 to 30% too narrow, by our tests."], "values": {"r²SCAN_gap_without_the_coupling_eV": 2.72, "r²SCAN_gap_with_the_coupling_eV": 2.72, "valence_top_at": "zone-boundary point k = (1, 0, 0)", "conduction_bottom_at": "zone-boundary point k = (1, 0, 0)", "valence_spin_splitting_meV": 0, "valence_spin_splitting_coefficient_α_eV_Å": 0, "conduction_spin_splitting_meV": 0, "conduction_spin_splitting_coefficient_α_eV_Å": 0}, "structure": {"cell": {"a": 9.425, "b": 5.474, "c": 5.479, "beta": 125.19}, "sites": [["Ca", "4i", 0.2498, 0, 0.7332], ["Mg", "2a", 0, 0, 0], ["Mo", "2d", 0, 0.5, 0.5], ["O", "4i", 0.2617, 0, 0.1668], ["O", "8j", 0.052, 0.2561, 0.312]], "relaxed_in": "r²SCAN", "starting_structure": "a calculated one from the Alexandria database"}, "ground_state": {"method": "r²SCAN", "program": "dft", "energy_above_hull_meV_per_atom": 20, "magnetic_order": "none"}, "notes_on_the_results": {"notes": ["Without the coupling, neither edge is a threefold level that lies clear of the other bands, so no split-off energy is given.", "The remaining notes are on the crystal's structure and ground state.", "Another structure of this formula, one from Alexandria in space group P2_1/c, lies 20 meV per atom below the crystal."]}, "run_times": {"this_property": ["r²SCAN+SOC single point with band energies (10 atoms, 72 k-points, with a search for the band edges over many further k-points): 11 s on 16 vCPUs (AMD EPYC)."]}}